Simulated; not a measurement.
{"formula": "Cu3CoS4", "space_group": "I-42m", "property": "Bader charges", "method": {"name": "r²SCAN, with Bader's analysis of the density", "program": "our DFT code", "known_error": "In our tests on over 100 crystals, our DFT code's and VASP's mean charges of an element differed by 0.01 e in the median, and by about 0.3 e at most, in perchlorates, where our DFT code's match a calculation with all the electrons."}, "notes": ["A Bader charge is not an oxidation state: in a salt it's usually smaller, and in an alloy it also counts how the atoms share the space.", "Our own script averages the atoms' charges, and gives any maximum of the density on a bond between two like atoms of a non-metal or metalloid to those atoms.", "Electrons between the atoms, as in an electride, count as an atom's unless the density has a maximum there.", "The remaining notes are on the crystal's structure and ground state.", "Without a U, r²SCAN can turn an insulating sulfide or selenide with moments into a metal, as r²SCAN did GaV₄S₈ in our tests, though most such metals had no gap in HSE06 either.", "r²SCAN can give a metal moments that are too large, or that the real one lacks, and can choose the wrong order."], "structure": {"cell": {"a": 5.16, "c": 10.301}, "sites": [["Cu", "2a", 0, 0, 0], ["Cu", "4d", 0, 0.5, 0.25], ["Co", "2b", 0, 0, 0.5], ["S", "8i", 0.2442, 0.2442, 0.3776]], "relaxed_in": "r²SCAN", "starting_structure": "a calculated one from the Alexandria database"}, "values": {"mean_charges_e": {"Cu": 0.64, "Co": 0.87, "S": -0.7}, "mean_basin_volumes_Å3": {"Cu": 12.7, "Co": 11.7, "S": 21.8}}, "ground_state": {"method": "r²SCAN", "program": "our DFT code", "energy_above_hull_meV_per_atom": 37, "magnetic_order": "ferromagnetic"}, "run_times": {"this_property": ["Our DFT code, r²SCAN single point with Bader charges (8 atoms, 1,024 k-points, spin-polarised): 39 s on 16 vCPUs (AMD EPYC)."]}}